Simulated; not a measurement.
{"formula": "CaPd3", "space_group": "R-3m", "property": "optical response and colour of a metal", "method": {"name": "r²SCAN", "program": "our DFT code", "known_error": "In our tests on 21 metals, its reflectance near 633 nm missed the measured one by 4 percentage points in the median, but by 19 to 28 in copper, TiN and AuAl₂, and in an earlier test by 38 in VN."}, "notes": ["The spectrum is that of independent particles, without local fields or spin–orbit coupling. The free electrons' damping isn't calculated, but taken as 0.1 eV. The transitions between bands are smeared by 0.1 eV, and their lifetimes, which would smooth peaks and dips, are left out.", "A reflectance is a flat surface's at normal incidence, and the colour is that of its mirror reflection in daylight. They and ε are means over polarisations. The film is free-standing and has that mean ε, and the sunlight is AM1.5G. The sphere is far smaller than the wavelength, and a value for a range is a mean over photon energy.", "The lowest plasmon is taken as the first energy at which ε₁ rises through zero with an ε₂ under 2, or under 5 if that zero is sharp. The strongest peak of energy loss can lie far higher. Over 8 eV ε₁ often grazes zero, so the plasmon can be many eV wide, and another zero could have counted. Its energy hasn't been tested against measurement."], "structure": {"cell": {"a": 5.342, "c": 26.626}, "sites": [["Ca", "3a", 0, 0, 0], ["Ca", "6c", 0, 0, 0.1399], ["Pd", "3b", 0, 0, 0.5], ["Pd", "6c", 0, 0, 0.3328], ["Pd", "18h", 0.1656, 0.8344, 0.2489]], "relaxed_in": "r²SCAN", "starting_structure": "a calculated one from the Open Quantum Materials Database"}, "values": {"unscreened_plasma_energy_of_free_electrons_eV": 3.26, "least_unscreened_plasma_energy_over_polarisations_eV": 2.56, "polarisation_of_plasmon_and_onset": "across c", "lowest_plasmon_eV": 8.82, "interband_onset_eV": null, "reflectance_percent": {"450 nm": 51, "550 nm": 60, "633 nm": 63, "650 nm": 63}, "permittivity_at_633_nm": {"ε1": -8.8, "ε2": 19}, "interband_ε2": {"0.5 eV": 61, "0.75 eV": 43, "1 eV": 49, "1.25 eV": 36, "1.5 eV": 24, "2 eV": 18, "3 eV": 9.1, "5 eV": 5.0}, "plasmonic_quality_−ε1/ε2_at_633_nm": 0.46, "colour_CIELAB": {"L*": 82, "a*": 0, "b*": 8, "C*": 8}, "sunlight_absorbed_by_an_opaque_piece_percent": 38, "daylight_through_a_10_nm_film_percent": 28, "width_of_hyperbolic_range_eV": 0.0, "absorption_of_a_small_sphere_in_water_um2_per_um3": {"400 to 700 nm": 21, "700 to 1350 nm": 4.8}, "mean_interband_ε2_from_800_to_2500_nm": 41}, "ground_state": {"method": "r²SCAN", "program": "our DFT code", "energy_above_hull_meV_per_atom": 0, "magnetic_order": "none"}, "repeats": [{"of": "a metal's optical spectrum", "report": ["Where the record gives no value, any figure that this repeat has for it isn't a value either.", "Optical spectrum by independent particles, in VASP with r²SCAN, on the structure that r²SCAN relaxed in our DFT code, without local fields or spin–orbit coupling. It takes from our DFT code what the highest bands add to ε₁. The free electrons' damping isn't calculated, but taken as 0.1 eV. VASP smears the transitions by 0.25 eV, against 0.1 in our DFT code, so more of the lowest ones' absorption can show at 0.5 eV.", "The free electrons' plasma energy is 3.41 eV (3.7 across c and 2.8 along c). The plasmon is given for light polarised across c, where the crystal conducts best. With the other transitions, the lowest plasmon lies at 8.80 eV, where that polarisation's ε₁ rises through zero and ε₂, with the free electrons' part, is 1.1.", "The transitions between bands give a mean ε₂ of 67 at 0.5 eV, 45 at 1 eV, 19 at 2 eV, 9.3 at 3 eV and 4.9 at 5 eV. For light polarised across c, their ε₂ is already over 1 at 0.3 eV, the lowest energy that is looked at, so no onset is given. A clear window, in which it stays under 1 just above the plasmon, is looked for only where the plasmon lies under 5 eV.", "At 633 nm (1.96 eV) the mean ε is −8.0 + 19i, so that −ε₁/ε₂ is 0.41, and a flat surface reflects 62%, as a mean over polarisations. By axis it reflects 61% across c and 65% along c, a contrast of 5 points by the unrounded values.", "It reflects 52% at 450 nm, 60% at 550 nm and 62% at 650 nm. In daylight that is a lightness L* of 82, with a* = 0 (red is positive and green negative) and b* = 7 (yellow is positive and blue negative), for a chroma of 7.", "An opaque piece absorbs 38% of sunlight (AM1.5G), and a free film 10 nm thick, with its ε averaged over directions, would pass 27% of daylight.", "A sphere of it in water, far smaller than the wavelength, has a cross-section for absorption, in μm² for each μm³, of 21 from 400 to 700 nm and 4.8 from 700 to 1350 nm, as means over photon energy. It has no strong, clear peak between 0.5 and 5 eV, but rises to 96 by 5 eV. The sphere's plasmon needs ε₁ near −3.5 and a small ε₂.", "From 800 to 2500 nm the transitions between bands give a mean ε₂ of 43. Within that range their ε₂ is 67 at 0.5 eV, 48 at 0.75 eV, 45 at 1 eV, 36 at 1.25 eV and 26 at 1.5 eV.", "From 0.65 eV to 1.20 eV, ε₁ is negative for one polarisation and positive for another, and that is the widest of several such stretches. But to count as hyperbolic it has to be larger in size than ε₂ in both, and no such range is 0.05 eV wide. Within that stretch it comes nearest at 0.96 eV, where ε is −11 + 46i across c and 11 + 49i along c.", "These values are from the mean of the spectra on several k-meshes, whose plasma energies are 3.4, 3.4 and 3.5 eV."]}], "notes_on_the_results": {"notes": ["The free electrons' plasma energy is 3.26 eV (3.6 across c and 2.6 along c). The plasmon is given for light polarised across c, where the crystal conducts best. That polarisation's ε₁ first rises through zero at 0.71 eV, but with an ε₂ of 45 that is too damped to count as a plasmon. The lowest zero that is sharp, or has little loss, is the plasmon at 8.82 eV.", "For light polarised across c, the ε₂ of the transitions between bands is already over 1 at 0.3 eV, the lowest energy that is looked at, so no onset is given. A clear window, in which it stays under 1 just above the plasmon, is looked for only where the plasmon lies under 5 eV.", "At 633 nm, depending on the polarisation, it reflects 62% across c and 66% along c, a contrast of 4 points.", "The absorption of a small sphere of it in water has no strong, clear peak between 0.5 and 5 eV, but rises to 93 μm² per μm³ by 5 eV. The sphere's plasmon needs ε₁ near −3.5 and a small ε₂.", "From 0.85 eV to 1.16 eV, ε₁ is negative for one polarisation and positive for another, and that is the widest of several such stretches. But to count as hyperbolic it has to be larger in size than ε₂ in both, and no such range is 0.05 eV wide. Within that stretch it comes nearest at 1.01 eV, where ε is −19 + 47i across c and 22 + 55i along c."]}, "run_times": {"this_property": ["Our DFT code, r²SCAN single point with independent-particle optics (12 atoms, 256 k-points, 222 bands, k·p interpolation between the k-points): 2.6 min on 4 vCPUs (AMD EPYC)."]}}